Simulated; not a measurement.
{"formula": "La2NiScS5", "space_group": "Cmc2_1", "property": "Bader charges", "method": {"name": "r²SCAN, with Bader's analysis of the density", "program": "our DFT code", "known_error": "In our tests on over 100 crystals, our DFT code's and VASP's mean charges of an element differed by 0.01 e in the median, and by about 0.3 e at most, in perchlorates, where our DFT code's match a calculation with all the electrons."}, "notes": ["Sites are numbered by element in the order of the structure's list, and are given only where an element's atoms differ by 0.05 e or more.", "A Bader charge is not an oxidation state: in a salt it's usually smaller, and in an alloy it also counts how the atoms share the space.", "Our own script averages the atoms' charges, and gives any maximum of the density on a bond between two like atoms of a non-metal or metalloid to those atoms.", "Electrons between the atoms, as in an electride, count as an atom's unless the density has a maximum there.", "The remaining notes are on the crystal's structure and ground state.", "r²SCAN can give a metal moments that are too large, or that the real one lacks, and can choose the wrong order."], "caution": "The crystal's structure or ground state is in some doubt; see the notes after the results.", "values": {"mean_charges_e": {"La": 1.9, "Ni": 0.46, "Sc": 1.82, "S": -1.22}, "charges_of_unlike_sites_e": {"S1": -1.09, "S2": -1.3, "S3": -1.27, "S4": -1.29, "S5": -1.14}, "mean_basin_volumes_Å3": {"La": 20.2, "Ni": 12.4, "Sc": 10.3, "S": 25.1}}, "structure": {"cell": {"a": 3.932, "b": 16.336, "c": 11.731}, "sites": [["La", "4a", 0, 0.1186, 0], ["La", "4a", 0, 0.1221, 0.3572], ["Ni", "4a", 0, 0.4401, 0.0981], ["Sc", "4a", 0, 0.1814, 0.6789], ["S", "4a", 0, 0.0248, 0.6794], ["S", "4a", 0, 0.3061, 0.3314], ["S", "4a", 0, 0.3068, 0.0295], ["S", "4a", 0, 0.341, 0.6781], ["S", "4a", 0, 0.4989, 0.9254]], "relaxed_in": "r²SCAN", "starting_structure": "a calculated one from the Alexandria database"}, "ground_state": {"method": "r²SCAN", "program": "our DFT code", "energy_above_hull_meV_per_atom": 41, "magnetic_order": "antiferromagnetic"}, "notes_on_the_results": {"notes": ["The remaining notes are on the crystal's structure and ground state.", "The ground state's bands, in r²SCAN, touch or overlap only slightly, and that functional can close a real gap."]}, "run_times": {"this_property": ["Our DFT code, r²SCAN single point with Bader charges (36 atoms, 120 k-points, spin-polarised): 3.7 min on 16 vCPUs (AMD EPYC)."]}}